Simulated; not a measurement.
{"formula": "MgNiIn", "space_group": "Fddd", "property": "orbital make-up of the electronic states", "method": {"name": "r²SCAN, with Löwdin's projections of the states", "program": "our DFT code", "known_error": "In our tests on 61 crystals, our DFT code and VASP agreed within 0.05 eV on a centre and 1 point on a share nine times in ten, but another choice of orbitals often changes a share by 10 to 60% of itself, and typically moves a centre by 0.1 eV, or by 0.3 for an early metal's d and 0.7 for a metal's p."}, "notes": ["Our DFT code projects the states on free atoms' orbitals, made orthogonal by Löwdin's method, and our own script averages over energy, so counts and shares are approximate.", "A shell's centre is the mean energy of the middle 80% of its filled states, over all its element's atoms, and its marks are the means around their 10% and 90% points. Its count includes its share of the bonds, so a formally empty shell has one too.", "Energies are from the Fermi level, and states are counted down to −12 eV, or −17 for In 5s and In 5p. A shell may have gaps between its marks, so its centre is a mean and needn't be a level. Weight in a distant band can pull a mark far out, and the centre too.", "Densities of states are of both spins, and are converged to about 5%, except beside narrow peaks and in dips. Those at the Fermi level are averaged over about 0.1 eV, so beside a steep edge they take in its tail.", "The rest of the states lies in shells that aren't named, such as most elements' outer s, or in no orbital, as between the atoms. Most metals' empty p shells aren't projected on, so their neighbours' counts and shares take in part of that weight.", "These states are calculated without spin–orbit coupling, which would split In 5p."], "structure": {"origin_choice": 2, "cell": {"a": 5.083, "b": 9.035, "c": 17.924}, "sites": [["Mg", "16f", 0.125, 0.2849, 0.125], ["Ni", "16g", 0.125, 0.125, 0.2531], ["In", "16g", 0.125, 0.125, 0.54]], "relaxed_in": "r²SCAN", "starting_structure": "a calculated one from the Alexandria database"}, "values": {"filled_shells": {"Ni 3d": {"electrons_per_atom": 9.0, "centre_eV": -1.74, "lower_mark_eV": -2.8, "upper_mark_eV": -0.8}, "In 5s": {"electrons_per_atom": 1.3, "centre_eV": -6.05, "lower_mark_eV": -8.9, "upper_mark_eV": -2.1}, "In 5p": {"electrons_per_atom": 2.8, "centre_eV": -3.47, "lower_mark_eV": -7.0, "upper_mark_eV": -0.7}}, "states_at_the_fermi_level_per_eV_per_atom": 0.25, "mean_states_per_eV_per_atom_in_ranges_from_the_fermi_level": {"−1.5 to 0 eV": 0.84, "−0.3 to 0 eV": 0.32, "0 to 0.3 eV": 0.24, "0 to 1.5 eV": 0.34}, "shares_at_the_fermi_level_percent": {"Ni 3d": 37, "In 5p": 36, "In 5s": 5, "the rest": 22}, "states_at_the_fermi_level_per_eV_per_atom_of_its_element": {"Ni 3d": 0.28, "In 5s": 0.036, "In 5p": 0.27}}, "ground_state": {"method": "r²SCAN", "program": "our DFT code", "energy_above_hull_meV_per_atom": 0, "magnetic_order": "none"}, "notes_on_the_results": {"notes": ["Within 1.5 eV of the Fermi level the density of states, per eV and atom and averaged over about 0.1 eV, is highest (1.86) at −0.95 eV. It stays above half of that from −1.18 to −0.78 eV. Within 1.5 eV of the Fermi level it is lowest (0.22) at +0.10 eV."]}, "run_times": {"this_property": ["Our DFT code, r²SCAN single point with density of states (12 atoms, 8×8×8 k-mesh, 15×15×15 k-mesh for the density of states): 65 s on 16 vCPUs (AMD EPYC)."]}}